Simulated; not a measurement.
{"formula": "Cs2TeI6", "space_group": "Fm-3m", "property": "relaxed structure and ground state", "method": {"name": "SCAN", "program": "VASP 6.6.1", "in_general": "The crystal is relaxed with density functional theory in VASP, a plane-wave PAW code, using SCAN, a meta-GGA functional, with spin. DFT starts from a learned potential's guess (PET-MAD or PET-OMat) where that lies near the starting structure, and from the starting structure too where the guess goes far. A few collinear magnetic orders are tried wherever a moment survives, and the relaxation keeps the starting symmetry unless such an order lowers it. All this is at 0 K, for perfectly ordered crystals, without zero-point energy, spin–orbit coupling, a Hubbard U or long-range dispersion forces. VASP gives the energies, forces and stresses, and our own optimiser moves the atoms and the cell, with the stress corrected for the finite cutoff.", "caveats": ["Spin–orbit coupling, which is left out, may narrow this gap. In our tests on 207 iodides, pooled over methods from PBE and r²SCAN to hybrids and G₀W₀, it took 0.2 eV off the gap in the median, and up to 0.5."]}, "structure": {"cell": {"a": 11.829}, "sites": [["Cs", "8c", 0.25, 0.25, 0.25], ["Te", "4a", 0, 0, 0], ["I", "24e", 0.2497, 0, 0]], "relaxed_in": "SCAN", "starting_structure": "a calculated one from the Materials Project", "before_relaxation": {"space_group": "Fm-3m", "cell": {"a": 11.865}, "sites": [["Cs", "8c", 0.25, 0.25, 0.25], ["Te", "4a", 0, 0, 0], ["I", "24e", 0.2493, 0, 0]]}}, "values": {"volume_Å3_per_atom": 45.98, "density_g_per_cm3": 4.63, "formation_energy_eV_per_atom": -0.938, "band_gap_eV": 1.51, "least_direct_gap_eV": 1.83, "magnetic_order": "none"}, "measured": ["Measured at an unlisted temperature: a = 11.700 Å (Manojlovic, Bulletin of the Institute of Nuclear Sciences Boris Kidrich 6, 149, 1956; COD 1534979). The relaxed volume is 3.3% larger. Only the cell is compared, since that entry's coordinates are uncertain."], "notes_on_the_results": {"notes": ["Relaxed Cs₂TeI₆: space group Fm-3m, 9 atoms in the primitive cell, 45.98 Å³ per atom, 4.63 g/cm³", "Neighbours: Cs has 12 I at 4.18 Å [CsI₁₂ cuboctahedron]. Te has 6 I at 2.95 Å [TeI₆ octahedron]. I has 1 Te at 2.95 Å and 4 Cs at 4.18 Å.", "Formation energy: −0.938 eV per atom, from bcc Cs (space group Im-3m), trigonal Te (space group P3_121) and solid I₂ (space group Cmce).", "Magnetism: no moments survive from a start with parallel spins.", "Band gap (SCAN): 1.51 eV, indirect, from Γ to L. The least direct gap is 1.83 eV, at L. Spin–orbit coupling, which is left out, may narrow this gap. In our tests on 207 iodides, pooled over methods from PBE and r²SCAN to hybrids and G₀W₀, it took 0.2 eV off the gap in the median, and up to 0.5."]}, "run_times": {"this_calculation": ["VASP, SCAN single point (9 atoms, 16 k-points, spin-polarised, light settings): 93 s on 4 vCPUs (AMD EPYC).", "The learned potential PET-OMat, finite-difference Hessian to precondition DFT's relaxation, 2 runs (9 atoms): 10 to 11 s each on 4 vCPUs.", "VASP, SCAN relaxation, 2 runs (9 atoms, 3 steps): 2.4 min (16 k-points) and 3.9 min (4×4×4 k-mesh) on 4 vCPUs (AMD EPYC).", "VASP, SCAN single point with band energies (9 atoms, 3×3×3 k-mesh, bands at 35 k-points): 4.9 min on 4 vCPUs (AMD EPYC).", "Together these used 53 vCPU-minutes."]}}